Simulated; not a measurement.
{"material": "Mg2Ir5ZnB2", "space_group": "P4/mbm (127)", "method": "Plane-wave PAW DFT in our DFT code, on a perfect, fully ordered crystal, which may really be disordered, or stable only at another pressure or temperature. The main method, r²SCAN, relaxed it at 0 K within its space group, and searched its primitive cell for a lower electronic or magnetic state. Its Fermi surface is in r²SCAN, PBEsol, LAK (the meta-GGA of Lebeda, Aschebrock and Kümmel), HSE06 and r²SCAN with spin–orbit coupling, all from that structure and any moments, with no further search. Spin–orbit coupling is left out unless it's named. The interpolated bands were cut into sheets at a row of energies, for a thermal mean at 295 K, and Chambers's formula was summed over the electrons' semiclassical orbits on them, without magnetic breakdown. Except in any section on phonons, the scattering isn't calculated. Every state is assumed to have either the same mean free path λ or the same relaxation time, whose size then cancels from the weak-field Hall coefficient. In r²SCAN, PBEsol, LAK, HSE06 and r²SCAN with spin–orbit coupling the sheets are the program's coarser ones, since the run with the usual ones failed. The Hall tensors for assumed scattering in r²SCAN, PBEsol, LAK, HSE06 and r²SCAN with spin–orbit coupling, at 295 K, and any bands' parts of them, come instead from further runs, in which our own code summed the weak-field limit of Chambers's formula over the sheets' triangles, with no orbits. Those sheets were cut at the usual accuracy, though in PBEsol, LAK, HSE06 and r²SCAN with spin–orbit coupling without the program's optional refinement.", "definitions": "The Hall tensor R is that of E = (R B) × J, and is negative for electrons. Its mean is a third of its trace. The Hall density is 1/|eR|, from that mean, and counts the carriers only for a single round pocket. ρλ is the resistivity times an equal path, and its mean is that of the mean conductivity. The Hall mobility is the size of the mean R over the mean resistivity, so in an anisotropic metal it mixes directions. It's left out where the anisotropy is extreme, or puts it above the mobility for every choice of axes. The ballistic conductance is per area of the named plane. x lies along a, y in the plane of a and b, and z at right angles to both.", "tests": "Our tests, as shares of a Hall tensor's largest component (or of 0.5e-10 m³/C, if that is more), for assumed scattering: in the main method, finer meshes and sheets moved about 4,000 metals' tensors at 0 K by a median 0.3%, about one in 100 by over 10%, and the worst by 56%. Our own sum over the triangles stands in for the orbits where the usual sheets failed, where ρλ differs over tenfold between directions, or where the tensors at 0 and 295 K lie very far apart. In PBEsol, VASP with BoltzTraP2 repeated 131 cells of up to 8 atoms within a median 2.5% for equal paths and 5% for equal times, though a tenth were over about 20% off, and the worst 73%. The finer settings moved the mean transverse magnetoresistance at 100 T nm by a median 0.3% of itself and up to 20%, where it's over 0.001%. HSE06's k-mesh is twice as coarse as the others', and neither it nor the phonons' meshes were tested.", "lab_check": "Our Hall coefficients missed their lab check, which was fixed beforehand for equal paths. In 15 nonmagnetic compounds at room temperature, two of them silicides and none an aluminide, the main method's differed from the measured ones by a median 59%, with one sign wrong, and 5 of 14 elements' signs were wrong too. For equal times the compounds' differed by 57%, with no sign wrong. With the phonons' own scattering they differed by 39%, with no sign wrong, in the 14 that gave a value. Most of the measurements are of films or were read off figures, and three doubtful ones were left out. Other studies of three of our worst misses, which we looked for only afterwards, differ from those used by up to tenfold and lie nearer to ours, so these figures may overstate our errors up to twofold.", "series": ["Crystals in P4/mbm with 4 B, 2+8 Ir, 4 Mg and 2 X in the primitive cell: Hall coefficients"], "doubts": ["Some of these results are doubtful; see the notes after them."], "with_the_phonons'_scattering": "Its phonons weren't calculated, so its stability is unchecked too.", "Hall_coefficient_at_295_K_for_assumed_scattering_1e-10_m3_C": {"r²SCAN": {"equal_mean_free_paths": {"field along a": 2.34, "field along c": -1.75, "mean": 0.974}, "equal_relaxation_times": {"field along a": 1.34, "field along c": 1.46, "mean": 1.38}}, "PBEsol": {"equal_mean_free_paths": {"field along a": 2.59, "field along c": -1.09, "mean": 1.36}, "equal_relaxation_times": {"field along a": 1.35, "field along c": 2.0, "mean": 1.56}}, "LAK": {"equal_mean_free_paths": {"field along a": 2.34, "field along c": -2.58, "mean": 0.701}, "equal_relaxation_times": {"field along a": 1.28, "field along c": 0.865, "mean": 1.15}}, "HSE06": {"equal_mean_free_paths": {"field along a": 2.45, "field along c": -2.52, "mean": 0.791}, "equal_relaxation_times": {"field along a": 1.44, "field along c": 1.38, "mean": 1.42}}, "r²SCAN with spin–orbit coupling": {"equal_mean_free_paths": {"field along a": 2.65, "field along c": 1.81, "mean": 2.37}, "equal_relaxation_times": {"field along a": 0.963, "field along c": 5.74, "mean": 2.56}}}, "its_mean_for_equal_paths": {"sign": "All 5 methods with a value have it positive, though they share that assumption.", "range_across_methods_1e-10_m3_C": 1.67, "as_percent_of_their_mean_size": 130.0}, "from_that_mean": {"r²SCAN": {"sign": "as of holes", "Hall_density_1e22_per_cm3": 6.41, "Hall_density_per_atom": 0.825, "Hall_mobility_for_each_nm_of_path_cm2_V_s": 0.777}, "PBEsol": {"sign": "as of holes", "Hall_density_1e22_per_cm3": 4.58, "Hall_density_per_atom": 0.589, "Hall_mobility_for_each_nm_of_path_cm2_V_s": 1.11}, "LAK": {"sign": "as of holes", "Hall_density_1e22_per_cm3": 8.9, "Hall_density_per_atom": 1.15, "Hall_mobility_for_each_nm_of_path_cm2_V_s": 0.562}, "HSE06": {"sign": "as of holes", "Hall_density_1e22_per_cm3": 7.89, "Hall_density_per_atom": 1.02, "Hall_mobility_for_each_nm_of_path_cm2_V_s": 0.624}, "r²SCAN with spin–orbit coupling": {"sign": "as of holes", "Hall_density_1e22_per_cm3": 2.64, "Hall_density_per_atom": 0.339, "Hall_mobility_for_each_nm_of_path_cm2_V_s": 1.61}}, "by_band_in_r²SCAN_for_equal_paths": {"about": "The bands near the Fermi level, upwards in energy, but for those with next to no part. Two that a screw axis sticks together on a face of the zone count as one.", "bands": [{"percent_of_the_conductivity": 0.7, "part_of_the_mean_Hall_coefficient_1e-10_m3_C": 0.382}, {"percent_of_the_conductivity": 16.6, "part_of_the_mean_Hall_coefficient_1e-10_m3_C": 0.649}, {"percent_of_the_conductivity": 20.2, "part_of_the_mean_Hall_coefficient_1e-10_m3_C": -0.342}, {"percent_of_the_conductivity": 19.1, "part_of_the_mean_Hall_coefficient_1e-10_m3_C": 0.39}, {"percent_of_the_conductivity": 26.5, "part_of_the_mean_Hall_coefficient_1e-10_m3_C": -0.229}, {"percent_of_the_conductivity": 16.9, "part_of_the_mean_Hall_coefficient_1e-10_m3_C": 0.122}]}, "magnetoresistance": {"about": "The rise of the resistivity in a field, in % and to no finer than 0.001, for equal paths. It depends only on the field times the path. A mean is over fields and currents along x, y and z. These values have no lab check.", "transverse_mean": {"r²SCAN": {"100 T nm": 5.4, "1000 T nm": 130.0}, "PBEsol": {"100 T nm": 5.3, "1000 T nm": 120.0}, "LAK": {"100 T nm": 5.4, "1000 T nm": 130.0}, "HSE06": {"100 T nm": 5.2, "1000 T nm": 120.0}, "r²SCAN with spin–orbit coupling": {"100 T nm": 5.1, "1000 T nm": 150.0}}, "longitudinal_mean": {"r²SCAN": {"100 T nm": 4.4, "1000 T nm": 75.0}, "PBEsol": {"100 T nm": 4.3, "1000 T nm": 73.0}, "LAK": {"100 T nm": 4.4, "1000 T nm": 75.0}, "HSE06": {"100 T nm": 4.2, "1000 T nm": 74.0}, "r²SCAN with spin–orbit coupling": {"100 T nm": 3.4, "1000 T nm": 63.0}}, "in_r²SCAN_at_100_T_nm": {"field along x": {"current along x": 6.4, "current along y": 11.0, "current along z": 1.7}, "field along y": {"current along x": 11.0, "current along y": 6.4, "current along z": 1.7}, "field along z": {"current along x": 3.5, "current along y": 3.5, "current along z": 0.26}}}, "Fermi_surface": {"r²SCAN": {"rho_lambda_1e-16_ohm_m2": {"along a": 20.0, "along c": 7.17, "mean": 12.5}, "mean_speed_1e5_m_s": 7.4, "ballistic_conductance_1e15_S_m2": {"(001)": 0.834, "(100)": 0.421, "(110)": 0.393, "(101)": 0.809, "(111)": 0.789}}, "PBEsol": {"rho_lambda_1e-16_ohm_m2": {"along a": 19.7, "along c": 7.03, "mean": 12.3}, "mean_speed_1e5_m_s": 6.83, "ballistic_conductance_1e15_S_m2": {"(001)": 0.853, "(100)": 0.428, "(110)": 0.4, "(101)": 0.826, "(111)": 0.805}}, "LAK": {"rho_lambda_1e-16_ohm_m2": {"along a": 19.9, "along c": 7.16, "mean": 12.5}, "mean_speed_1e5_m_s": 7.46, "ballistic_conductance_1e15_S_m2": {"(001)": 0.833, "(100)": 0.423, "(110)": 0.393, "(101)": 0.809, "(111)": 0.79}}, "HSE06": {"rho_lambda_1e-16_ohm_m2": {"along a": 20.6, "along c": 7.16, "mean": 12.7}, "mean_speed_1e5_m_s": 8.52, "ballistic_conductance_1e15_S_m2": {"(001)": 0.831, "(100)": 0.412, "(110)": 0.386, "(101)": 0.807, "(111)": 0.786}}, "r²SCAN with spin–orbit coupling": {"rho_lambda_1e-16_ohm_m2": {"along a": 29.8, "along c": 7.33, "mean": 14.7}, "mean_speed_1e5_m_s": 5.99, "ballistic_conductance_1e15_S_m2": {"(001)": 0.8, "(100)": 0.323, "(110)": 0.301, "(101)": 0.766, "(111)": 0.737}}}, "at_0_K": {"Hall_coefficient_1e-10_m3_C": {"r²SCAN": {"equal_mean_free_paths": {"field along a": 2.38, "field along c": -1.91, "mean": 0.949}, "equal_relaxation_times": {"field along a": 1.32, "field along c": 1.21, "mean": 1.28}}}, "largest_change_of_a_component_with_finer_meshes_and_sheets_in_r²SCAN": {"equal_mean_free_paths": {"1e-10_m3_C": 0.057, "percent_of_the_largest_component": 2.4}, "equal_relaxation_times": {"1e-10_m3_C": 0.059, "percent_of_the_largest_component": 4.5}}}, "copper_calculated_likewise": {"Hall_coefficient_at_295_K_1e-10_m3_C": {"with_the_phonons'_scattering": {"r²SCAN": -0.399, "PBEsol": -0.389, "RPBE": -0.477}, "equal_mean_free_paths": {"r²SCAN": -0.357, "PBEsol": -0.358, "LAK": -0.35, "HSE06": -0.375}, "equal_relaxation_times": {"r²SCAN": -0.452, "PBEsol": -0.453, "LAK": -0.444, "HSE06": -0.472}}, "transverse_magnetoresistance_at_100_T_nm_percent": {"r²SCAN": 0.027, "PBEsol": 0.027, "LAK": 0.027, "HSE06": 0.028}}, "structure_in_r²SCAN": {"conventional_cell": {"lengths_A": [9.3885, 9.3885, 2.9211], "angles_deg": [90.0, 90.0, 90.0]}, "primitive_vectors_A": [[9.3885, 0.0, 0.0], [0.0, 9.3885, 0.0], [0.0, 0.0, 2.9211]], "fractional_sites": [["Mg", 0.1768, 0.6768, 0.0], ["Mg", 0.8232, 0.3232, 0.0], ["Mg", 0.3232, 0.1768, 0.0], ["Mg", 0.6768, 0.8232, 0.0], ["Ir", 0.0, 0.5, 0.5], ["Ir", 0.5, 0.0, 0.5], ["Ir", 0.0707, 0.2154, 0.5], ["Ir", 0.9293, 0.7846, 0.5], ["Ir", 0.7846, 0.0707, 0.5], ["Ir", 0.2154, 0.9293, 0.5], ["Ir", 0.4293, 0.7154, 0.5], ["Ir", 0.5707, 0.2846, 0.5], ["Ir", 0.7154, 0.5707, 0.5], ["Ir", 0.2846, 0.4293, 0.5], ["Zn", 0.0, 0.0, 0.0], ["Zn", 0.5, 0.5, 0.0], ["B", 0.3729, 0.8729, 0.0], ["B", 0.6271, 0.1271, 0.0], ["B", 0.1271, 0.3729, 0.0], ["B", 0.8729, 0.6271, 0.0]]}, "notes_on_the_results": {"doubts": ["In HSE06 the program warned of a possible lower state, with a gap or unpaired spins, though true metals can get that warning too. None was searched for.", "For a field along at least one axis, the Hall coefficient's sign depends on the scattering.", "In r²SCAN its ρλ differs 2.8-fold between directions, so a polycrystal's Hall coefficient can lie far from this mean."]}, "run_times": ["r²SCAN relaxation of the crystal, with a search for lower electronic states, in our DFT code (20 atoms): 314 s on 32 vCPUs (Intel Xeon).", "r²SCAN Fermi sheets at 295 K, with their orbits in a magnetic field, in our DFT code, in which at least one calculation stopped for want of memory: 265 s on 16 vCPUs (Intel Xeon).", "r²SCAN Fermi sheets at 295 K, with their orbits in a magnetic field, in our DFT code (20 atoms): 199 s on 16 vCPUs (AMD EPYC).", "r²SCAN Fermi sheets at 0 K, with their orbits in a magnetic field, in our DFT code, 2 runs (20 atoms): 76 to 246 s each on 16 vCPUs (AMD EPYC, Intel Xeon).", "PBEsol Fermi sheets at 295 K, with their orbits in a magnetic field, in our DFT code, in which at least one calculation stopped for want of memory: 393 s on 16 vCPUs (Intel Xeon).", "PBEsol Fermi sheets at 295 K, with their orbits in a magnetic field, in our DFT code (20 atoms): 316 s on 16 vCPUs (Intel Xeon).", "LAK Fermi sheets at 295 K, with their orbits in a magnetic field, in our DFT code, in which at least one calculation stopped for want of memory: 237 s on 16 vCPUs (AMD EPYC 9755).", "LAK Fermi sheets at 295 K, with their orbits in a magnetic field, in our DFT code (20 atoms): 306 s on 16 vCPUs (AMD EPYC 9755).", "HSE06 Fermi sheets at 295 K, with their orbits in a magnetic field, in our DFT code, in which at least one calculation stopped for want of memory: 491 s on 16 vCPUs (Intel Xeon).", "HSE06 Fermi sheets at 295 K, with their orbits in a magnetic field, in our DFT code (20 atoms): 425 s on 16 vCPUs (Intel Xeon).", "r²SCAN with spin–orbit coupling Fermi sheets at 295 K, with their orbits in a magnetic field, in our DFT code, in which at least one calculation stopped for want of memory: 715 s on 16 vCPUs (AMD EPYC 9755).", "r²SCAN with spin–orbit coupling Fermi sheets at 295 K, with their orbits in a magnetic field, in our DFT code (20 atoms): 149 s on 16 vCPUs (AMD EPYC).", "r²SCAN Fermi sheets at 295 K, for the sum over their triangles, in our DFT code, in which at least one calculation stopped for want of memory: 445 s on 16 vCPUs (Intel Xeon).", "r²SCAN Fermi sheets at 295 K, for the sum over their triangles, in our DFT code (20 atoms): 1,985 s on 32 vCPUs (Intel Xeon).", "PBEsol Fermi sheets at 295 K, for the sum over their triangles, in our DFT code (20 atoms): 310 s on 16 vCPUs (Intel Xeon).", "LAK Fermi sheets at 295 K, for the sum over their triangles, in our DFT code, in which at least one calculation stopped for want of memory: 354 s on 16 vCPUs (Intel Xeon).", "LAK Fermi sheets at 295 K, for the sum over their triangles, in our DFT code (20 atoms): 225 s on 32 vCPUs (AMD EPYC).", "HSE06 Fermi sheets at 295 K, for the sum over their triangles, in our DFT code (20 atoms): 309 s on 16 vCPUs (Intel Xeon).", "r²SCAN with spin–orbit coupling Fermi sheets at 295 K, for the sum over their triangles, in our DFT code, in which at least one calculation stopped for want of memory: 165 s on 16 vCPUs (AMD EPYC).", "r²SCAN with spin–orbit coupling Fermi sheets at 295 K, for the sum over their triangles, in our DFT code (20 atoms): 256 s on 32 vCPUs (Intel Xeon)."]}